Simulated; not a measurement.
{"material": "A free film of antipolar orthorhombic (Pbca) HfO2 with (211) faces, 5 layers of cations thick, with its lattice free, bare", "series": ["A free film of antipolar orthorhombic (Pbca) HfO2 with (211) faces, 5 layers of cations thick, bare. What changes is the strain.", "A free film of HfO2 with faces that come from the fluorite cube's {111}, 5 layers of cations thick, with its lattice free, bare. What changes is the phase and its face.", "A free film of a compound in the phase antipolar orthorhombic (Pbca) with (211) faces, 5 layers of cations thick, with its lattice free, bare. What changes is the compound."], "method": "Plane-wave PAW DFT in VASP 6.6.1, with static nuclei and a 600 eV cutoff, on a neutral periodic film of Hf40O80 with 14 Å of vacuum and a dipole correction. It was cut from the crystal's r²SCAN+rVV10 structure (indexed on a cell of 9.976, 5.215 and 5.042 Å at 90.0°, 90.0° and 90.0°), with a face of 7.254 × 12.335 Å at 88.9°. Energies are on a 1×1 k-mesh that is shifted off Γ. Levels are on a 2×2 one with Γ, which can miss a band's edge, and so are HSE06's energies, as differences from r²SCAN+rVV10's. One-shot HSE06 is HSE06's energy and levels on r²SCAN+rVV10's orbitals, without self-consistency. There is no vibrational energy, substrate or electrode. It began as the film that was found at that lattice with the help of the learned potential PET-MAD, whose search is in its own record, and r²SCAN+rVV10 then relaxed its atoms and its face's cell, with steps from PET-MAD. Areas are those before that, and its bonds are compared with the crystal's with that strain undone. Every atom was free, with no symmetry. The other functionals' values are single points on that structure and on its crystal's. By our own marks, a film keeps its phase if at most a twentieth of its middle layers' bonds break, as few are new, and as vectors they lie within 0.35 Å of the crystal's on average. A bond that moves by over 1.2 Å counts as broken.", "known_errors": ["r²SCAN+rVV10's bare surface energies, as means over Wulff shapes, against 17 measured on oxides, nearly all by calorimetry on powders: 28% off on average (our mark is 25%), and 7 are too large in size; the changes between them are 79% off (mark 50%), and 37 of 49 go the right way. This missed our marks. The measurements disagree too: monoclinic ZrO2 has 3.45 J/m² by its heat of solution (Radha et al., 2009), and 1.93 by that of adsorbing water (Drazin and Castro, 2015).", "r²SCAN+rVV10's shifts of the outer atoms, against 18 from diffraction on TiO2, Al2O3, MgO and ZnO: 64% off on average (our mark is 40%), and 12 are too large in size; 16 of 18 have the right sign. This missed our marks.", "The crystals' ionisation energies in HSE06, one-shot or self-consistent, against 9 from photoemission on oxides and GaN: 7% off on average (our mark is 10%), and 3 are too large in size; the changes between them are 71% off (mark 50%), and 24 of 27 go the right way. This missed our marks.", "A search with twice the effort, from another seed, found a lower form, by over 0.02 J/m², in 0 of 40 bare films that keep their phase. The largest gain was 0.00 J/m², or 0% of their mean surface energy.", "The records give the forms so found, but a film with no such start may have missed as much.", "In PBEsol, Quantum ESPRESSO's energies for each area differ from VASP's by 1.1% on average, in 82 of our bare films.", "On average over the 348 of our bare HfO2 films that had both, one-shot HSE06 differs from self-consistent HSE06 by 0.3% in the energy for each area, +0.05 eV (+0.6%) in the ionisation energy and +0.13 eV (+2.5%) in the gap.", "Another code, our DFT code, with its own PAW files, puts the polar, antipolar and tetragonal crystals' r²SCAN+rVV10 energies over the monoclinic's within 2.1 meV per cation of VASP's, and within 3.5%."], "thickness_at_the_crystal's_density_nm": 1.47, "r²SCAN+rVV10_phase": "Of the 106 bonds that its middle has as cut, it has broken 0, and it has made 0 new. As vectors they lie 0.03 Å from the crystal's. The coordination there is 6.8. So it keeps its phase.", "energies": {"about": "The film's energy over that of its crystal, for the area of its two faces, so it's their mean.", "surface_energy_J_per_m2": {"r²SCAN+rVV10": 1.59, "r²SCAN": 1.345, "PBEsol": 1.252, "LDA": 1.445, "one-shot HSE06": 1.197, "spread_as_percent_of_the_main_value": 25}, "the_compound's_usual_phase": "monoclinic (P2₁/c)", "the_film's_energy_over_that_phase's_crystal_meV_per_cation": {"r²SCAN+rVV10": 467.8, "r²SCAN": 419.8, "PBEsol": 391.9, "LDA": 432.4, "one-shot HSE06": 391.2}, "its_own_crystal's_part_of_that_meV_per_cation": {"r²SCAN+rVV10": 24.0, "r²SCAN": 44.1, "PBEsol": 42.3, "LDA": 28.9, "one-shot HSE06": 56.9}}, "r²SCAN+rVV10_stress": {"principal_strains_percent": [-1.17, -1.32], "energy_gained_by_freeing_the_lattice_meV_per_cation": 14.2}, "levels_eV": {"the_top's_vacuum_over_the_bottom's": {"r²SCAN+rVV10": 0.0, "r²SCAN": 0.0, "PBEsol": 0.0, "LDA": 0.0}, "about_the_edges": "Against the vacuum beside each face. The film's own edges are its last filled and first empty levels, wherever in the film they lie. The crystal's edges are those of the bulk, placed by the mean potential at the middle layers' cations, so they leave out surface states and confinement.", "the_film's_own_edges": {"r²SCAN+rVV10": {"top": {"ionisation_energy": 7.15, "electron_affinity": 2.8}, "bottom": {"ionisation_energy": 7.15, "electron_affinity": 2.8}, "gap": 4.35}, "one-shot HSE06": {"top": {"ionisation_energy": 7.9, "electron_affinity": 2.33}, "bottom": {"ionisation_energy": 7.89, "electron_affinity": 2.33}, "gap": 5.57}}, "the_crystal's_edges": {"r²SCAN+rVV10": {"top": {"ionisation_energy": 7.61, "electron_affinity": 2.75}, "bottom": {"ionisation_energy": 7.61, "electron_affinity": 2.74}, "gap": 4.86}, "one-shot HSE06": {"top": {"ionisation_energy": 8.36, "electron_affinity": 2.26}, "bottom": {"ionisation_energy": 8.36, "electron_affinity": 2.26}, "gap": 6.1}}}, "r²SCAN+rVV10_structure": {"about": "Coordinations are Hoppe's effective ones, with their weighted bond lengths. An anion's charge is Bader's, with its hydrogens'. A face's anions are those down to 1.2 Å under its outer layer of cations.", "space_group_within_0.05_A": "P-1", "its_cut_leaves_two_like_faces": true, "the_crystal": {"coordination": 6.9, "bond_A": 2.132, "bader_charge_e": 2.66, "anions": ["8 O on 3 cations at 2.10 Å, -1.33 e", "8 O on 4 cations at 2.17 Å, -1.34 e"]}, "layers_of_cations_from_the_top": {"coordination": [5.8, 6.9, 6.8, 6.9, 5.8], "bond_A": [2.102, 2.122, 2.122, 2.122, 2.102], "bader_charge_e": [2.63, 2.66, 2.66, 2.66, 2.63]}, "spacings_between_them_A": [2.975, 2.967, 2.967, 2.975], "their_changes_from_the_crystal's_percent": [1.4, 1.2, 1.2, 1.4], "each_face's_anions_and_any_foreign_ones_inside": {"top": ["3 O on 2 cations at 1.98 Å, -1.25 e", "8 O on 3 cations at 2.14 Å, -1.33 e", "4 O on 4 cations at 2.16 Å, -1.34 e"], "bottom": ["3 O on 2 cations at 1.98 Å, -1.25 e", "8 O on 3 cations at 2.14 Å, -1.33 e", "4 O on 4 cations at 2.16 Å, -1.34 e"]}, "cell_A": [[7.161, 0.005, 0.0], [0.251, 12.183, 0.0], [0.0, 0.0, 28.3]], "fractional_positions": {"O": "0.4900 0.0936 0.7522; 0.8763 0.9904 0.7455; 0.5958 0.4981 0.7437; 0.7463 0.2700 0.7421; 0.2131 0.7503 0.7380; 0.2367 0.2904 0.7362; 0.7218 0.7709 0.7342; 0.9925 0.5080 0.7202; 0.2397 0.9512 0.7187; 0.9851 0.1681 0.6900; 0.4763 0.6714 0.6868; 0.9724 0.6967 0.6767; 0.6120 0.9566 0.6766; 0.4750 0.2064 0.6759; 0.3453 0.4608 0.6741; 0.7347 0.3754 0.6655; 0.9820 0.9138 0.6490; 0.0931 0.3263 0.6402; 0.3521 0.8238 0.6399; 0.2381 0.0856 0.6378; 0.7158 0.5819 0.6351; 0.7333 0.1162 0.6302; 0.2166 0.6134 0.6244; 0.7198 0.7804 0.6125; 0.4745 0.3325 0.5951; 0.9755 0.5016 0.5840; 0.4686 0.9946 0.5827; 0.9645 0.0271 0.5740; 0.4757 0.5310 0.5739; 0.8482 0.2872 0.5700; 0.0947 0.7905 0.5694; 0.2206 0.1929 0.5617; 0.4643 0.7497 0.5436; 0.5972 0.1483 0.5352; 0.8330 0.6507 0.5346; 0.7250 0.9122 0.5329; 0.2079 0.4102 0.5299; 0.2206 0.9455 0.5230; 0.7103 0.4396 0.5198; 0.2104 0.6088 0.5087; 0.9656 0.1581 0.4913; 0.4657 0.3273 0.4802; 0.9555 0.8214 0.4770; 0.9681 0.3567 0.4701; 0.4510 0.8547 0.4671; 0.3430 0.1162 0.4654; 0.5788 0.6186 0.4648; 0.7117 0.0173 0.4564; 0.9554 0.5741 0.4383; 0.0812 0.9765 0.4306; 0.3278 0.4797 0.4300; 0.7003 0.2359 0.4261; 0.2115 0.7398 0.4260; 0.7074 0.7723 0.4173; 0.2006 0.2653 0.4160; 0.7015 0.4344 0.4049; 0.4561 0.9866 0.3875; 0.9594 0.1536 0.3756; 0.4427 0.6508 0.3698; 0.4602 0.1851 0.3649; 0.9379 0.6813 0.3622; 0.8238 0.9431 0.3602; 0.0828 0.4407 0.3599; 0.1939 0.8531 0.3510; 0.4413 0.3916 0.3345; 0.8307 0.3062 0.3259; 0.7010 0.5605 0.3241; 0.5640 0.8103 0.3234; 0.2035 0.0703 0.3233; 0.6997 0.0955 0.3132; 0.1909 0.5989 0.3100; 0.9363 0.8157 0.2813; 0.1834 0.2590 0.2798; 0.4541 0.9960 0.2658; 0.9392 0.4765 0.2638; 0.9628 0.0166 0.2620; 0.4297 0.4969 0.2579; 0.5802 0.2688 0.2563; 0.2998 0.7766 0.2545; 0.6860 0.6733 0.2478", "Hf": "0.9888 0.8588 0.7161; 0.5095 0.3563 0.7158; 0.7177 0.1005 0.7127; 0.2702 0.1220 0.7117; 0.9726 0.3367 0.7088; 0.7358 0.6118 0.7087; 0.4547 0.8390 0.7076; 0.2058 0.6092 0.6984; 0.9934 0.1794 0.6129; 0.4878 0.6831 0.6092; 0.7398 0.9462 0.6086; 0.2433 0.4412 0.6052; 0.4631 0.1673 0.6038; 0.9486 0.6720 0.6018; 0.2040 0.9329 0.5993; 0.7096 0.4297 0.5980; 0.4862 0.0064 0.5063; 0.9765 0.5105 0.5048; 0.7346 0.2696 0.5015; 0.2282 0.7728 0.5008; 0.9479 0.9942 0.4992; 0.4414 0.4973 0.4985; 0.1996 0.2564 0.4952; 0.6898 0.7605 0.4937; 0.4664 0.3373 0.4020; 0.9719 0.8340 0.4007; 0.2273 0.0949 0.3981; 0.7128 0.5997 0.3962; 0.9327 0.3258 0.3948; 0.4361 0.8207 0.3914; 0.6881 0.0839 0.3908; 0.1826 0.5876 0.3871; 0.9701 0.1577 0.3016; 0.7213 0.9279 0.2924; 0.4401 0.1552 0.2913; 0.2034 0.4302 0.2912; 0.9057 0.6449 0.2884; 0.4583 0.6664 0.2873; 0.6665 0.4107 0.2842; 0.1871 0.9081 0.2839"}}, "run_times": ["a crystal's r²SCAN+rVV10 relaxation in VASP, with steps from PET-MAD, 2 runs (12 to 24 atoms): 473 to 482 s each on 16 vCPUs (AMD EPYC).", "a search of the faces with the learned potential PET-MAD, 2 runs (120 atoms): 465 to 832 s each on 16 vCPUs (AMD EPYC).", "a film's r²SCAN+rVV10 relaxation in VASP, with steps from PET-MAD, 3 runs (120 atoms): 995 to 2,119 s each on 32 vCPUs (AMD EPYC, Intel Xeon).", "relaxations with the learned potential PET-MAD, 2 runs (120 atoms): 116 to 209 s each on 8 vCPUs (AMD EPYC).", "a film's single points in VASP, in r²SCAN+rVV10, r²SCAN, PBEsol and the LDA, with Bader's charges by critic2 (120 atoms): 2,488 s on 32 vCPUs (AMD EPYC).", "a film's one-shot HSE06 single point in VASP, after one in r²SCAN+rVV10 (120 atoms): 4,320 s on 32 vCPUs (AMD EPYC).", "a crystal's single points in VASP, in r²SCAN+rVV10, r²SCAN, PBEsol and the LDA, with Bader's charges by critic2 (24 atoms): 330 s on 8 vCPUs (AMD EPYC).", "a crystal's one-shot HSE06 single point in VASP, after one in r²SCAN+rVV10, 2 runs (24 atoms): 238 to 517 s each on 16 vCPUs (AMD EPYC, Intel Xeon).", "a crystal's single points in VASP, in r²SCAN+rVV10, r²SCAN, PBEsol and the LDA, with Bader's charges by critic2, 2 runs (12 to 24 atoms): 176 to 325 s each on 16 vCPUs (AMD EPYC).", "a crystal's one-shot HSE06 single point in VASP, after one in r²SCAN+rVV10 (12 atoms): 135 s on 8 vCPUs (AMD EPYC)."]}